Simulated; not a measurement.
{"formula": "Ca2Ni4InSn3", "space_group": "P-4m2", "property": "orbital make-up of the electronic states", "method": {"name": "r²SCAN, with Löwdin's projections of the states", "program": "our DFT code", "known_error": "In our tests on 61 crystals, our DFT code and VASP agreed within 0.05 eV on a centre and 1 point on a share nine times in ten, but another choice of orbitals often changes a share by 10 to 60% of itself, and typically moves a centre by 0.1 eV, or by 0.3 for an early metal's d and 0.7 for a metal's p."}, "notes": ["Our DFT code projects the states on free atoms' orbitals, made orthogonal by Löwdin's method, and our own script averages over energy, so counts and shares are approximate.", "A shell's centre is the mean energy of the middle 80% of its filled states, over all its element's atoms, and its marks are the means around their 10% and 90% points. Its count includes its share of the bonds, so a formally empty shell has one too.", "Energies are from the Fermi level, and states are counted down to −12 eV, or −17 for In 5s, In 5p, Sn 5s and Sn 5p. A shell may have gaps between its marks, so its centre is a mean and needn't be a level. Weight in a distant band can pull a mark far out, and the centre too.", "Densities of states are of both spins, and are converged to about 5%, except beside narrow peaks and in dips. Those at the Fermi level are averaged over about 0.1 eV, so beside a steep edge they take in its tail.", "The rest of the states lies in shells that aren't named, such as most elements' outer s, or in no orbital, as between the atoms. Most metals' empty p shells aren't projected on, so their neighbours' counts and shares take in part of that weight.", "The empty d shell of Ca is projected on for the shares, and not for the counts.", "The d shell of Ca is wide enough to take in part of the neighbours' states, so its weight at the Fermi level can be too high.", "These states are calculated without spin–orbit coupling, which would split In 5p and Sn 5p."], "values": {"filled_shells": {"Ni 3d": {"electrons_per_atom": 9.0, "centre_eV": -1.69, "lower_mark_eV": -2.8, "upper_mark_eV": -0.9}, "In 5s": {"electrons_per_atom": 1.3, "centre_eV": -5.84, "lower_mark_eV": -9.1, "upper_mark_eV": -2.1}, "In 5p": {"electrons_per_atom": 2.4, "centre_eV": -3.13, "lower_mark_eV": -8.1, "upper_mark_eV": -0.5}, "Sn 5s": {"electrons_per_atom": 1.5, "centre_eV": -7.74, "lower_mark_eV": -9.3, "upper_mark_eV": -3.4}, "Sn 5p": {"electrons_per_atom": 3.2, "centre_eV": -2.92, "lower_mark_eV": -5.2, "upper_mark_eV": -0.6}}, "states_at_the_fermi_level_per_eV_per_atom": 0.59, "mean_states_per_eV_per_atom_in_ranges_from_the_fermi_level": {"−1.5 to 0 eV": 1.18, "−0.3 to 0 eV": 0.66, "0 to 0.3 eV": 0.55, "0 to 1.5 eV": 0.42}, "shares_at_the_fermi_level_percent": {"Ni 3d": 41, "Sn 5p": 25, "Ca 3d": 14, "In 5p": 8, "Sn 5s": 2, "In 5s": 1, "the rest": 8}, "states_at_the_fermi_level_per_eV_per_atom_of_its_element": {"Ca 3d": 0.42, "Ni 3d": 0.6, "In 5s": 0.051, "In 5p": 0.47, "Sn 5s": 0.048, "Sn 5p": 0.49}}, "structure": {"cell": {"a": 4.409, "c": 10.14}, "sites": [["Ca", "2g", 0, 0.5, 0.239], ["Ni", "1a", 0, 0, 0], ["Ni", "1b", 0.5, 0.5, 0], ["Ni", "2g", 0, 0.5, 0.6318], ["In", "1c", 0.5, 0.5, 0.5], ["Sn", "1d", 0, 0, 0.5], ["Sn", "2g", 0, 0.5, 0.8777]], "relaxed_in": "r²SCAN", "starting_structure": "a calculated one from the Alexandria database"}, "ground_state": {"method": "r²SCAN", "program": "our DFT code", "energy_above_hull_meV_per_atom": 32, "magnetic_order": "none"}, "notes_on_the_results": {"notes": ["Within 1.5 eV of the Fermi level the density of states, per eV and atom and averaged over about 0.1 eV, is highest (5.37) at the lower end of that range. Within 1.5 eV of the Fermi level it is lowest (0.34) at +1.20 eV."]}, "run_times": {"this_property": ["Our DFT code, r²SCAN single point with density of states, 2 runs (10 atoms, 256 k-points, 1,575-point k-mesh for the density of states): 36 to 38 s each on 16 vCPUs (AMD EPYC).", "Of these, the runs added for the analysis of the shells (methods run: r²SCAN) used 10 vCPU-minutes.", "Of these, the runs added for the analysis of the Fermi level (methods run: r²SCAN) used 9.6 vCPU-minutes.", "A calculation may also rest on runs that weren't added for it."]}}